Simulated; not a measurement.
{"formula": "NH4Be(NH3)F3·NH3", "space_group": "P2_12_12_1", "property": "refractive index and optical absorption", "method": {"name": "r²SCAN+rVV10 by independent particles, moved to HSE06's gap, without excitons, local fields, phonons or spin–orbit coupling", "program": "dft", "known_error": "In our tests on three crystals of molecules or rare-gas atoms the refractive index was 6 to 9% too high, partly because their relaxed cells are denser than the measured ones."}, "notes": ["The onsets rest on HSE06's gap, which is too narrow in such crystals, and leave out excitons, which lower a real edge and so take back much of that error, or reverse it. In our two tests, that gap lay 0.3 and 0.4 eV above the measured edge of absorption.", "The remaining notes are on the crystal's structure and ground state.", "In a crystal of molecules, the gap in r²SCAN+rVV10 was typically 35 to 45% narrower than by G₀W₀ in our tests."], "values": {"refractive_index_at_long_wavelengths": 1.42, "electronic_permittivity": 2.01, "refractive_index_at_589_nm": 1.42, "refractive_index_at_589_nm_by_polarisation": {"along a": 1.43, "along b": 1.41, "along c": 1.42}, "birefringence_at_long_wavelengths": 0.019, "birefringence_at_589_nm": 0.02, "abbe_number": 91, "onset_of_direct_absorption_at_1_per_μm_eV": 7.16, "onset_above_band_gap_eV": 0.2, "onset_of_direct_absorption_at_10_per_μm_eV": 9.11, "direct_absorption_at_589_nm_per_μm": 0, "efficiency_of_an_ideal_solar_cell_0.5_μm_thick_by_direct_absorption_percent": 0.0}, "structure": {"cell": {"a": 6.432, "b": 8.037, "c": 10.484}, "sites": [["Be", "4a", 0.0336, 0.1334, 0.1056], ["N", "4a", 0.0387, 0.349, 0.0816], ["N", "4a", 0.0565, 0.1886, 0.7462], ["N", "4a", 0.2772, 0.7685, 0.9128], ["H", "4a", 0.0055, 0.1502, 0.8345], ["H", "4a", 0.0728, 0.7247, 0.8119], ["H", "4a", 0.0291, 0.4188, 0.1629], ["H", "4a", 0.0745, 0.8878, 0.4799], ["H", "4a", 0.1003, 0.1877, 0.3613], ["H", "4a", 0.1313, 0.0898, 0.7029], ["H", "4a", 0.1615, 0.2843, 0.7569], ["H", "4a", 0.1773, 0.3852, 0.0423], ["H", "4a", 0.1714, 0.3323, 0.4625], ["H", "4a", 0.2349, 0.8587, 0.9755], ["F", "4a", 0.0494, 0.5526, 0.5186], ["F", "4a", 0.1081, 0.5934, 0.2803], ["F", "4a", 0.2417, 0.9271, 0.6273]], "relaxed_in": "r²SCAN+rVV10", "starting_structure": "a calculated one from the Materials Project"}, "ground_state": {"method": "r²SCAN+rVV10", "program": "dft", "energy_above_hull_meV_per_atom": 2, "magnetic_order": "none"}, "notes_on_the_results": {"notes": ["Every transition is moved up by 1.25 eV, which makes the least direct gap 6.96 eV, as in HSE06. That is also its band gap.", "The transition across r²SCAN+rVV10's least direct gap, at Γ, is forbidden or nearly so: its Kane energy 2|p|²/m is under 0.01 eV. The first transition at that point whose mean Kane energy is 1 eV or more lies 1.14 eV higher.", "Some polarisation reaches 1 per μm at 7.03 eV, and at 7.79 eV all of them do, a spread of 0.76 eV. By axis, it is first reached at 7.03 eV along a, 7.79 eV along b and 7.22 eV along c."]}, "run_times": {"this_property": ["HSE06 single point with band energies (68 atoms, 12 k-points, bands at 6 k-points): 20 s on 16 vCPUs (AMD EPYC).", "r²SCAN+rVV10 single point with independent-particle optics (68 atoms, 36 k-points, 18-point k-mesh for the optics, 249 bands, k·p interpolation between the k-points): 24 s on 16 vCPUs (AMD EPYC).", "r²SCAN+rVV10 single point with independent-particle optics (68 atoms, 36 k-points, 1 k-point for the optics, 109 empty bands): 43 s on 16 vCPUs (Intel Xeon).", "Together these used 23 vCPU-minutes."]}}